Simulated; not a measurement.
{"formula": "Ag2HgSnTeS3", "space_group": "Cm", "property": "dielectric response", "method": {"name": "r²SCAN perturbation theory for the field, and r²SCAN+rVV10 finite displacements for the vibrations, at 0 K", "program": "dft", "known_error": "In our tests against measurements, in r²SCAN, electronic permittivities were typically 5% off (81 crystals)."}, "notes": ["The remaining notes are on the crystal's structure and ground state.", "The ground state's two gaps alone don't show whether spin–orbit coupling has inverted the bands.", "r²SCAN+rVV10 puts Cu's and Ag's filled d levels too high, so such a compound's gap is typically 0.6 to 1.1 eV too narrow, and can close."], "caution": "Some of these results are doubtful; see the notes after them.", "structure": {"cell": {"a": 8.44, "b": 8.132, "c": 7.344, "beta": 124.21}, "sites": [["Ag", "4b", 0, 0.204, 0], ["Hg", "2a", 0.4547, 0, 0.4688], ["Sn", "2a", 0.9543, 0, 0.4653], ["Te", "2a", 0.3462, 0, 0.7582], ["S", "2a", 0.8293, 0, 0.6902], ["S", "4b", 0.3541, 0.2622, 0.2224]], "relaxed_in": "r²SCAN+rVV10", "starting_structure": "a calculated one from the Open Quantum Materials Database"}, "values": {"static_permittivity": null, "electronic_permittivity": null, "ionic_permittivity": null, "refractive_index": null, "principal_refractive_indices": null, "birefringence": null, "reflectance_below_the_gap": null, "electronic_polarisability_Å3_per_formula_unit": null, "static_permittivity_tensor": null, "electronic_permittivity_tensor": null, "born_charges_e": null, "infrared_active_frequencies_cm-1": null, "permittivity_that_each_adds": null, "other_optical_frequencies_cm-1": null, "highest_polar_longitudinal_frequency_cm-1": null}, "ground_state": {"method": "r²SCAN+rVV10", "program": "dft", "energy_above_hull_meV_per_atom": 49, "magnetic_order": "none"}, "notes_on_the_results": {"notes": ["The numbers that follow are only as calculated, and are too unsure to count as results. In r²SCAN+rVV10 the least direct gap is only 0.11 eV, under our limit of 0.3 eV, below which the response to a field may not be converged.", "Electronic permittivity ε∞, with the ions held: 10.82 along b, and from 9.59 to 9.68 in the plane of a and c, with a mean of 10.03. Well below the gap and above the vibrations, the mean gives a refractive index of 3.166, and the birefringence is 0.193. The least direct gap is only 0.11 eV in r²SCAN, whose gaps are usually too narrow, so the electronic permittivity and the figures that follow from it may be too large. In our tests r²SCAN's ε∞ was 7% above measurement in GaAs, but 29% in Cu₂O, whose band edge has d states.", "Born charges in e, as means over directions: Ag +1.19, Hg +2.74 (principal values +2.16, +3.01 and +3.04), Sn +3.14 (principal values +2.78, +3.32 and +3.33), Te −1.35 (principal values −2.17, −1.31 and −0.56), S1 −2.18 (principal values −3.45, −1.84 and −1.26), S2 −2.36 (principal values −3.42, −2.09 and −1.59).", "Static permittivity, with the ions free and the cell held: 19.4 along b, and from 12.4 to 15.8 in the plane of a and c, with a mean of 15.9. Of the 5.86 that the ions add to the mean permittivity, 0.72 comes from the vibration at 27 cm⁻¹ (kinetic energy 46% Ag and 40% Hg), 0.66 from that at 15 cm⁻¹ (46% Hg, 34% Ag and 11% Te) and 0.56 from that at 101 cm⁻¹ (46% Ag, 15% Te, 15% Sn and 15% Hg). The polar vibrations' mean frequency, weighted by what each adds and taken over inverse squares, is 36 cm⁻¹.", "Optical vibrations at Γ, without the longitudinal shift, run from 15 to 339 cm⁻¹, and number 21. The lowest optical vibration's kinetic energy is 46% Hg, 34% Ag and 11% Te, and the highest one's 80% S and 19% Sn. With the field that a long polar wave brings, the highest frequency in any direction is 352 cm⁻¹.", "The lowest frequency is too near zero to tell whether the crystal would distort, since for such a vibration a real one under 20 cm⁻¹ can't be told from an imaginary one.", "Spin–orbit coupling may invert the bands, and these values, which leave it out, could then be far off."]}, "run_times": {"this_property": ["r²SCAN+rVV10 finite-difference Γ-point phonons with their ground state, 2 runs (8 atoms): 2.8 min (180 k-points) and 11 min (800 k-points) on 16 vCPUs (AMD EPYC).", "r²SCAN DFPT permittivity and Born charges with their ground state (8 atoms, 180 k-points, further k-points of its own for the field's response): 3.2 min on 16 vCPUs (AMD EPYC).", "Together these used 4.6 vCPU-hours."]}}